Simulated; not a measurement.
{"formula": "LiY(CN2)2", "space_group": "Pbcn", "property": "electric field gradients and quadrupole couplings", "method": {"name": "r²SCAN", "program": "dft", "known_error": "In our tests on 74 crystals, 83 quadrupole couplings of various elements lay typically 10% from the measured ones, and within 25% four times in five, though small ones can be far off."}, "notes": ["The gradients are for atoms at rest. Vzz is the tensor's principal value of largest size. A coupling is the size of eQVzz/h, for the isotope's tabulated quadrupole moment Q (Stone, IAEA, INDC(NDS)-0833, 2021). A site's number counts its element's sites in the structure's order.", "The remaining notes are on the crystal's structure and ground state.", "The gap in r²SCAN is typically 20 to 30% too narrow, by our tests."], "structure": {"cell": {"a": 9.826, "b": 7.037, "c": 6.069}, "sites": [["Li", "4c", 0, 0.0999, 0.25], ["Y", "4c", 0, 0.6398, 0.25], ["C", "8d", 0.2465, 0.1105, 0.5788], ["N", "8d", 0.1281, 0.3967, 0.0726], ["N", "8d", 0.1229, 0.1169, 0.5846]], "relaxed_in": "r²SCAN", "starting_structure": "a calculated one from the Materials Project"}, "values": {"sites": {"Li": {"Vzz_1e21_V_per_m2": -0.041, "asymmetry": 0.75, "isotope": "7Li", "quadrupole_coupling_size_MHz": 0.039, "highest_NQR_line_MHz": 0.021}, "Y": {"Vzz_1e21_V_per_m2": 4.78, "asymmetry": 0.15}, "C": {"Vzz_1e21_V_per_m2": -4.21, "asymmetry": 0.04}, "N1": {"Vzz_1e21_V_per_m2": 2.13, "asymmetry": 0.18, "Vzz_axis": "along a (towards a neighbouring C)", "isotope": "14N", "quadrupole_coupling_size_MHz": 1.05, "highest_NQR_line_MHz": 0.84}, "N2": {"Vzz_1e21_V_per_m2": 0.9, "asymmetry": 0.47, "Vzz_axis": "towards a neighbouring C", "isotope": "14N", "quadrupole_coupling_size_MHz": 0.446, "highest_NQR_line_MHz": 0.387}}}, "ground_state": {"method": "r²SCAN", "program": "dft", "energy_above_hull_meV_per_atom": 15, "magnetic_order": "none"}, "notes_on_the_results": {"notes": ["By Löwdin's projections, N1's p orbital along the axis of Vzz holds 1.33 electrons, and the two across it 1.44 each on average; N2's p orbital along the axis of Vzz holds 1.37 electrons, and the two across it 1.41 each on average. These counts move charge from anions to cations, so they compare only between sites with like neighbours, and to about 0.03 electron. In our tests an imbalance of under 0.2 electron followed the gradient poorly.", "The remaining notes are on the crystal's structure and ground state.", "An estimate puts this formula's other structure higher. It rests on a stored DFT result in the DFT code's r²SCAN+rVV10, shifted by a fit to the scale of the DFT code's r²SCAN. Only the shift depends on a structure that a learned potential relaxed."]}, "run_times": {"this_property": ["r²SCAN single point with electric field gradients (32 atoms, 90 k-points): 5 s on 16 vCPUs (AMD EPYC).", "r²SCAN single point (32 atoms, 90 k-points): 10 s on 16 vCPUs (AMD EPYC).", "Together these used 4.0 vCPU-minutes."]}}